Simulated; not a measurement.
{"formula": "La6Si7Br3", "space_group": "Pmmn", "property": "surface energy and work function", "of": {"face": "(0 1 1)", "termination": "Br, with Si at 1.09 Å beneath it as cut"}, "method": {"name": "r²SCAN on a slab", "program": "dft", "known_error": "In our r²SCAN tests, work functions were 0.2 eV too low on average and up to 0.7 (37 faces of 16 crystals), and five elements' mean surface energies within 21% of measurement; compounds' are untested."}, "notes": ["The surface stress is rough: in our test on one face of a metal, it went from 0.8 to 1.9 N/m with the mesh and the thickness.", "The cut isn't flat, but goes round some atoms.", "The cut breaks 9.3 La–Br (3.16 to 3.25 Å), 7.0 La–Si (3.13 to 3.20 Å) and 2.3 La–La (4.00 Å) bonds per nm², for the two new faces together.", "The slab is bare and stoichiometric. A learned potential (PET-OMat) chose its cut and starting positions, from which r²SCAN relaxed it. A reconstruction may have been missed, and no other thickness was tried."], "values": {"surface_energy_J_per_m2": 0.67, "work_function_eV": 3.31, "tensile_surface_stress_averaged_over_directions_N_per_m": 0.1, "outer_atoms_move_out_from_slab_middle_A": {"Br": -0.28}}, "structure": {"origin_choice": 2, "cell": {"a": 4.154, "b": 16.99, "c": 11.913}, "sites": [["La", "2a", 0.25, 0.25, 0.1568], ["La", "2b", 0.25, 0.75, 0.1416], ["La", "4e", 0.25, 0.5056, 0.1434], ["La", "4e", 0.25, 0.631, 0.4341], ["Si", "2a", 0.25, 0.25, 0.6544], ["Si", "4e", 0.25, 0.1263, 0.7556], ["Si", "4e", 0.25, 0.1255, 0.9582], ["Si", "4e", 0.25, 0.6269, 0.9356], ["Br", "2b", 0.25, 0.75, 0.6382], ["Br", "4e", 0.25, 0.0578, 0.3928]], "relaxed_in": "r²SCAN", "starting_structure": "a calculated one from the Materials Project", "slab": {"atoms": 64, "thickness_A": 19.5, "surface_cell": {"a": 4.15, "b": 20.75, "gamma": 90.0}}}, "ground_state": {"method": "r²SCAN", "program": "dft", "energy_above_hull_meV_per_atom": 0, "magnetic_order": "none"}, "notes_on_the_results": {"notes": ["Another cut of this face gives 0.67 J/m²."]}, "run_times": {"this_property": ["The learned potential PET-OMat, first guess at the structure, which DFT may not use (32 atoms): 6 s on 4 vCPUs (Intel Xeon).", "The learned potential PET-OMat, screening and relaxations of candidate slabs, 4 runs: from 38 s (at most 112 atoms, 1 face) to 6.0 min (at most 112 atoms, 12 faces) on 16 vCPUs, summing to 10 min.", "r²SCAN relaxation in a fixed cell, 4 runs (cell with vacuum): from 51 s (32 atoms, 27 k-points, 6 steps) to 2.2 min (64 atoms, 18 k-points, 5 steps) on 16 vCPUs (AMD EPYC), summing to 5.8 min.", "r²SCAN single point, 7 runs: from 30 s (32 atoms, 70 k-points, cell with vacuum) to 1.8 min (64 atoms, 42 k-points, cell with vacuum) on 16 vCPUs (AMD EPYC), summing to 7.9 min.", "Together these used 6.4 vCPU-hours.", "These runs were for 4 cuts of its faces together."]}}